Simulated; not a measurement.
{"material": "amorphous Hf₆₈Si₃₂ oxide", "family": "amorphous high-κ oxides", "design": {"base": "Hf", "second": "Si", "second_percent": 32, "third": null, "third_percent": 0, "fourth": null, "fourth_percent": 0, "nitrogen": 0}, "nominal_atomic_percent": {"Hf": 22.67, "O": 66.67, "Si": 10.67}, "method": "One cell of this glass, which learned potentials quenched from the melt and DFT then relaxed. One cell's values scatter about the glass's. Springs kept the hot anions from pairing. So fast a quench leaves more disorder than a real glass has, and the composition may really crystallise or unmix. VASP then calculated the cells in r²SCAN+rVV10 at one k-point, without spin. A cell counts as relaxed if no force is over 0.15 eV/Å. A learned potential proposes how the ions follow a strain or a field, and directions in which it slides are pinned. That can leave one cell's modulus a fifth too high. The moduli are Voigt's averages, an upper bound. Neighbours are counted within 1.32 times the cation's usual distance to its three nearest anions, and their means are over the cations. The mean bond length averages each kind of bond's median. The formation energy is from the elements' crystals and molecules, whose runs had their own cutoff and k-meshes, with no correction. The electrons' responses are plain r²SCAN's. The spectrum is of independent electrons on a finer mesh, with the empty bands raised by HSE06's shift. Tauc's line is fitted where α is 30,000 to 200,000 per cm, and no gap is given where it ends well below the cells' lowest transitions. The index is at 633 nm, from ε∞ in a finite field, with that spectrum's dispersion.", "check_against_measurements": {"summary": "Against measurements on dense films and bulk glasses of oxides and oxynitrides, this method's mean error, and its root-mean-square error in a change, were: density 1% low and 5% (45 cases); Young's modulus 18% low and 21% (29 cases); index 1% high and 3% (34 cases); dielectric constant κ 3% low and 37% (76 cases); Tauc gap 13% low and 23% (31 cases, and 1 with no value). Over amorphous materials of all sorts, they were 1% high and 2% for 50 bond lengths, and 1% high and 13% for 53 coordination numbers. No formation energy or thermal conductivity was compared.", "properties": {"density": {"bar": "met", "least_change_taken_as_resolved": "12%"}, "Young's modulus": {"bar": "missed, with an error in a change of 21% (23% among films), against a bar of 11% and 64% for predicting no change", "least_change_taken_as_resolved": "26%"}, "refractive index": {"bar": "missed, with an error in a change of 4.1% among films, against a bar of 3.5% and 19% for predicting no change", "least_change_taken_as_resolved": "7%"}, "dielectric constant κ": {"bar": "missed, with an error in a change of 37% (45% among films), against a bar of 15% and 90% for predicting no change", "least_change_taken_as_resolved": "57%"}, "Tauc gap": {"bar": "missed, with an error in a change of 23%, against a bar of 9% and 39% for predicting no change", "least_change_taken_as_resolved": "26%"}, "mean bond length": {"bar": "missed, with an error in a change of 2.7% among films, against a bar of 2% and 22% for predicting no change", "least_change_taken_as_resolved": "4%"}, "mean coordination number": {"bar": "missed, with an error in a change of 13% (15% among films), against a bar of 10% and 69% for predicting no change", "least_change_taken_as_resolved": "17%"}}}, "atoms_in_the_cell": {"Hf": 23, "O": 68, "Si": 11}, "density_g_per_cm3": 6.486, "youngs_modulus_gpa": 113.91, "mean_coordination": 5.294, "mean_bond_length_angstrom": 1.968, "formation_energy_ev_per_atom": -3.448, "bulk_modulus_gpa": 77.808, "shear_modulus_gpa": 45.346, "failures": [], "structure_from_the_learned_potential": {"cubic_cell_side_angstrom": 11.232, "positions_angstrom": {"Hf": [[1.262, 2.864, 7.868], [7.652, 1.719, 5.269], [7.106, 0.203, 0.763], [4.543, 5.868, 10.659], [9.623, 4.76, 0.451], [1.189, 10.441, 6.282], [5.577, 8.745, 0.341], [3.13, 8.126, 8.625], [8.381, 2.529, 8.956], [9.396, 9.624, 3.956], [6.921, 5.633, 7.761], [1.972, 4.494, 4.721], [3.79, 4.752, 7.496], [5.541, 4.103, 4.541], [1.419, 4.485, 1.134], [2.613, 9.796, 2.962], [2.961, 7.62, 5.352], [6.655, 3.568, 1.233], [0.171, 1.401, 4.377], [3.874, 1.072, 4.864], [4.091, 6.078, 2.588], [9.55, 4.081, 3.738], [6.104, 10.013, 4.035]], "O": [[0.809, 7.297, 8.812], [1.34, 9.741, 1.436], [0.495, 5.728, 11.015], [0.822, 1.392, 6.48], [4.637, 7.821, 10.039], [6.235, 1.676, 1.567], [6.434, 9.947, 1.97], [1.525, 1.812, 9.799], [9.638, 8.311, 9.286], [10.373, 7.299, 6.872], [1.83, 4.427, 6.698], [2.596, 2.969, 0.639], [3.09, 5.719, 0.763], [6.987, 1.344, 10.031], [1.175, 6.524, 5.182], [9.451, 2.113, 4.422], [7.161, 6.792, 6.18], [0.374, 3.398, 4.259], [5.521, 4.413, 6.533], [9.946, 5.496, 5.008], [2.216, 5.077, 2.841], [8.873, 0.909, 1.102], [4.582, 9.363, 7.926], [7.828, 11.059, 4.36], [11.021, 0.376, 11.172], [11.173, 1.086, 2.451], [9.876, 10.041, 2.118], [10.339, 2.005, 9.091], [3.198, 0.103, 6.595], [3.602, 6.767, 7.093], [5.16, 4.222, 2.527], [5.727, 2.005, 4.603], [7.571, 3.738, 4.615], [3.311, 7.864, 3.251], [2.265, 8.831, 6.94], [5.657, 4.33, 11.065], [8.327, 4.421, 2.067], [3.732, 9.366, 1.06], [2.265, 9.367, 10.0], [7.927, 1.672, 7.178], [0.431, 4.48, 8.812], [8.997, 6.541, 11.163], [5.2, 5.345, 8.794], [3.431, 3.047, 4.805], [7.406, 6.945, 9.124], [10.801, 4.722, 2.141], [4.336, 1.821, 10.257], [11.205, 9.682, 7.672], [1.767, 9.244, 4.673], [7.555, 8.462, 4.138], [4.322, 10.853, 3.461], [5.266, 0.629, 8.17], [10.707, 10.754, 5.009], [3.164, 2.988, 8.187], [11.09, 3.132, 0.16], [5.229, 8.36, 4.996], [5.544, 10.709, 10.677], [2.684, 0.333, 0.305], [3.759, 5.656, 4.73], [2.042, 0.503, 4.115], [8.3, 3.502, 10.858], [5.376, 6.9, 1.133], [2.722, 5.839, 9.363], [7.547, 8.817, 10.951], [6.08, 6.134, 3.846], [5.5, 10.98, 5.805], [8.233, 4.252, 8.109], [10.364, 7.993, 4.341]], "Si": [[10.31, 0.224, 1.42], [10.775, 6.828, 5.366], [8.404, 7.671, 10.158], [10.782, 8.205, 8.161], [4.649, 10.748, 7.187], [6.534, 7.327, 4.823], [1.056, 5.797, 9.482], [2.426, 9.963, 0.232], [5.468, 0.805, 9.735], [2.855, 1.766, 10.869], [11.206, 1.818, 10.458]]}}, "structure_relaxed_by_dft": {"cubic_cell_side_angstrom": 11.21, "positions_angstrom": {"Hf": [[1.255, 2.853, 7.854], [7.643, 1.715, 5.25], [7.106, 0.175, 0.734], [4.531, 5.853, 10.639], [9.601, 4.759, 0.464], [1.186, 10.415, 6.258], [5.559, 8.724, 0.342], [3.128, 8.103, 8.597], [8.367, 2.523, 8.939], [9.373, 9.601, 3.934], [6.902, 5.633, 7.758], [1.957, 4.495, 4.723], [3.789, 4.731, 7.48], [5.532, 4.089, 4.534], [1.41, 4.489, 1.149], [2.603, 9.784, 2.945], [2.974, 7.613, 5.337], [6.644, 3.544, 1.223], [0.172, 1.397, 4.367], [3.867, 1.076, 4.845], [4.083, 6.061, 2.582], [9.528, 4.07, 3.732], [6.094, 10.001, 4.014]], "O": [[0.816, 7.294, 8.806], [1.318, 9.703, 1.419], [0.483, 5.716, 10.998], [0.824, 1.387, 6.457], [4.628, 7.803, 10.01], [6.232, 1.648, 1.556], [6.404, 9.921, 1.961], [1.536, 1.834, 9.798], [9.614, 8.303, 9.274], [10.365, 7.28, 6.872], [1.823, 4.418, 6.699], [2.589, 2.958, 0.692], [3.073, 5.709, 0.763], [6.978, 1.328, 9.997], [1.178, 6.505, 5.177], [9.434, 2.097, 4.394], [7.151, 6.803, 6.186], [0.374, 3.391, 4.238], [5.531, 4.406, 6.525], [9.931, 5.474, 5.016], [2.22, 5.077, 2.847], [8.864, 0.917, 1.087], [4.583, 9.334, 7.888], [7.821, 11.037, 4.335], [11.008, 0.372, 11.132], [11.164, 1.074, 2.436], [9.845, 10.008, 2.089], [10.331, 2.012, 9.065], [3.188, 0.097, 6.568], [3.6, 6.748, 7.08], [5.157, 4.211, 2.524], [5.723, 1.993, 4.571], [7.56, 3.725, 4.613], [3.322, 7.856, 3.235], [2.261, 8.813, 6.918], [5.632, 4.3, 11.036], [8.307, 4.401, 2.067], [3.718, 9.342, 1.046], [2.26, 9.363, 9.958], [7.922, 1.672, 7.162], [0.413, 4.474, 8.789], [8.963, 6.54, 11.16], [5.187, 5.336, 8.776], [3.431, 3.053, 4.822], [7.373, 6.942, 9.136], [10.78, 4.729, 2.153], [4.328, 1.826, 10.256], [11.179, 9.676, 7.656], [1.767, 9.218, 4.655], [7.539, 8.447, 4.124], [4.31, 10.827, 3.452], [5.229, 0.643, 8.148], [10.69, 10.725, 4.978], [3.165, 2.964, 8.17], [11.062, 3.133, 0.171], [5.208, 8.346, 4.989], [5.515, 10.679, 10.642], [2.674, 0.33, 0.326], [3.752, 5.645, 4.728], [2.039, 0.499, 4.101], [8.285, 3.49, 10.839], [5.367, 6.878, 1.127], [2.712, 5.807, 9.349], [7.542, 8.843, 10.948], [6.066, 6.121, 3.85], [5.495, 10.97, 5.784], [8.216, 4.256, 8.11], [10.345, 7.977, 4.339]], "Si": [[10.297, 0.216, 1.404], [10.758, 6.812, 5.364], [8.382, 7.678, 10.156], [10.764, 8.2, 8.156], [4.642, 10.726, 7.161], [6.523, 7.32, 4.821], [1.046, 5.786, 9.463], [2.406, 9.939, 0.22], [5.449, 0.805, 9.713], [2.852, 1.77, 10.881], [11.189, 1.826, 10.439]]}}, "run_times": ["melt and quench on the learned potential PET-MAD-S 1.6 (with VASP's single points, to correct its pressure), 6 runs (99 to 102 atoms): 3,000 to 7,481 s each on 4 vCPUs (AMD EPYC, Intel Xeon).", "r²SCAN+rVV10 relaxation in VASP, 6 runs (99 to 102 atoms): 316 to 905 s each on 16 vCPUs (AMD EPYC, Intel Xeon).", "r²SCAN response to a field in VASP, 4 runs (99 to 102 atoms): 1,341 to 2,373 s each on 16 vCPUs (AMD EPYC).", "r²SCAN+rVV10 force constants in VASP, 4 runs (99 to 102 atoms): 495 to 919 s each on 16 vCPUs (AMD EPYC, Intel Xeon).", "r²SCAN+rVV10 elastic constants in VASP, 5 runs (99 to 102 atoms): 850 to 1,278 s each on 16 vCPUs (AMD EPYC, Intel Xeon).", "HSE06 levels in VASP, 4 runs (99 to 102 atoms): 126 to 265 s each on 16 vCPUs (AMD EPYC, Intel Xeon).", "r²SCAN optical spectrum in VASP, 4 runs (99 to 102 atoms): 425 to 614 s each on 16 vCPUs (AMD EPYC, Intel Xeon).", "r²SCAN+rVV10 elastic constants in VASP, with no result: 1,111 s on 16 vCPUs (Intel Xeon)."]}